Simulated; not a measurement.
{"formula": "FeInO3", "space_group": "P6_3/mmc", "property": "electric field gradients and quadrupole couplings", "method": {"name": "r²SCAN+U (U = 2.5 eV on Fe)", "program": "dft", "known_error": "In our tests on 74 crystals, none a known magnet or with a U, 83 quadrupole couplings lay typically 10% from the measured ones, but small ones can be far off, and in four salts with nearly degenerate d orbitals Fe's Mössbauer splittings were mostly 1.6 to 3 times too large."}, "notes": ["The gradients are for atoms at rest. Vzz is the tensor's principal value of largest size. A coupling is the size of eQVzz/h, for the isotope's tabulated quadrupole moment Q (Stone, IAEA, INDC(NDS)-0833, 2021). A site's number counts its element's sites in the structure's order.", "Spin–orbit coupling is left out, which can move the gradients at and beside In. In our tests it moved some heavy elements' by next to nothing, and Bi's in Bi₂Se₃ by over half.", "The gradients are those of the magnetic state, whose order, uneven filling of the orbitals or slight distortion can give a site a gradient or an asymmetry that the structure's symmetry forbids. Where it makes a site's atoms differ, the largest is given. An NQR line leaves out the hyperfine field of that order, which would split it.", "The remaining notes are on the crystal's structure and ground state.", "In our tests on oxides, the gap in r²SCAN with a U missed measured ones by 0.5 eV on average, and was about as often too wide as too narrow.", "r²SCAN+U can choose the wrong magnetic order, or give one to a crystal that really has none."], "caution": "Some of these results are doubtful; see the notes after them.", "values": {"sites": {"Fe": {"Vzz_1e21_V_per_m2": -3.66, "asymmetry": 0.44}, "In": {"Vzz_1e21_V_per_m2": 9.01, "asymmetry": 0.01, "Vzz_axis": "along c", "isotope": "115In", "quadrupole_coupling_size_MHz": 168, "highest_NQR_line_MHz": 28.0}, "O1": {"Vzz_1e21_V_per_m2": -7.93, "asymmetry": 0.08, "isotope": "17O", "quadrupole_coupling_size_MHz": 4.91, "highest_NQR_line_MHz": 1.47}, "O2": {"Vzz_1e21_V_per_m2": 0.154, "asymmetry": 0.88, "isotope": "17O", "quadrupole_coupling_size_MHz": 0.095, "highest_NQR_line_MHz": 0.026}}}, "structure": {"cell": {"a": 3.342, "c": 12.221}, "sites": [["Fe", "2c", "1/3", "2/3", 0.25], ["In", "2a", 0, 0, 0], ["O", "2b", 0, 0, 0.25], ["O", "4f", "1/3", "2/3", 0.0856]], "relaxed_in": "r²SCAN+U (U = 2.5 eV on Fe)", "starting_structure": "a measured one from the Crystallography Open Database"}, "ground_state": {"method": "r²SCAN+U", "program": "dft", "energy_above_hull_meV_per_atom": 12, "magnetic_order": "antiferromagnetic"}, "notes_on_the_results": {"notes": ["By Löwdin's projections, In's p orbital along the axis of Vzz holds 0.39 electrons, and the two across it 0.40 each on average. These counts move charge from anions to cations, so they compare only between sites with like neighbours, and to about 0.03 electron. So small an imbalance says little about the gradient.", "Where the asymmetry is near 1, Vzz's sign and axis say little.", "The remaining notes are on the crystal's structure and ground state.", "A non-collinear magnetic order, of which none was calculated, is likely to be lower.", "In its magnetic order, a distortion shifts atoms by up to 0.02 Å, which is averaged out in the structure that is given."]}, "run_times": {"this_property": ["r²SCAN+U single point with electric field gradients (40 atoms, 108 k-points, spin-polarised): 37 s on 16 vCPUs (AMD EPYC).", "r²SCAN+U single point (40 atoms, 108 k-points, spin-polarised): 62 s on 16 vCPUs (Intel Xeon).", "Together these used 26 vCPU-minutes."]}}